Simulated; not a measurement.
{"formula": "YAl3Cl12", "space_group": "P3_112", "property": "spin–orbit splittings at the band edges", "method": {"name": "r²SCAN with spin–orbit coupling", "program": "dft", "known_error": "In our tests on 11 semiconductors with no atom heavier than tellurium, r²SCAN's split-off energies were typically 5% under the measured ones (in Carrier and Wei, arXiv:cond-mat/0403409), while its gaps are usually too narrow, and its spin splittings have had only one test against measurement (Sakano et al., arXiv:1205.3005)."}, "notes": ["The bands, and so the gap, were made self-consistent with spin–orbit coupling, with no atom moved.", "Coordinates of k are in the reciprocal axes of the conventional cell.", "The remaining notes are on the crystal's structure and ground state.", "The gap of a halide in r²SCAN+rVV10 is typically 25 to 35% too narrow, by our tests."], "structure": {"cell": {"a": 10.339, "c": 15.325}, "sites": [["Y", "3a", 0.1692, 0.8308, "1/3"], ["Al", "3b", 0.9284, 0.0716, "5/6"], ["Al", "6c", 0.0301, 0.4428, 0.2654], ["Cl", "6c", 0.0094, 0.1754, 0.5144], ["Cl", "6c", 0.0206, 0.4781, 0.6088], ["Cl", "6c", 0.1581, 0.3391, 0.2845], ["Cl", "6c", 0.1613, 0.5035, 0.8042], ["Cl", "6c", 0.2799, 0.13, 0.3851], ["Cl", "6c", 0.5007, 0.1812, 0.8755]], "relaxed_in": "r²SCAN+rVV10", "starting_structure": "a calculated one from the Materials Project"}, "values": {"r²SCAN_gap_without_the_coupling_eV": 4.57, "r²SCAN_gap_with_the_coupling_eV": 4.56, "valence_top_at": "near k = (0.08, 0, 0)", "conduction_bottom_at": "near k = (0.08, 0, 0)", "valence_spin_splitting_meV": 7, "valence_spin_splitting_coefficient_α_eV_Å": 0.06, "conduction_spin_splitting_meV": 0, "conduction_spin_splitting_coefficient_α_eV_Å": "under 0.05"}, "ground_state": {"method": "r²SCAN+rVV10", "program": "dft", "energy_above_hull_meV_per_atom": 39, "magnetic_order": "none"}, "notes_on_the_results": {"notes": ["Without the coupling, the conduction edge at Γ has three levels within 46 meV. With it, the second pair of levels there lies 44 meV higher than the first, and the third 49 meV higher. The closest fit to one threefold level has a split-off energy of 6.3 meV. That doesn't count as a value, since unrelated levels can fit so small an energy by chance.", "Without the coupling, the valence edge isn't a threefold level that lies clear of the other bands, so it gets no split-off energy.", "Spins at the valence edge: the band's two branches lie 6.6 meV apart. The edge lies 0.058 Å⁻¹ from Γ, where time reversal makes them meet, and 1.8 meV higher than the band there. Near Γ they part by 2αk, with a linear coefficient α of 0.06 eV Å across [0 0 1] and next to nothing along it. The spins point towards the point or away from it, in a radial pattern, one way where k lies along [0 0 1] and the other way where it lies across that. Their component along any one axis makes up at most 48% of their squared length, with each direction of k weighted by its splitting squared. Rashba's pattern makes up 0% of the spins' squared length, with the same weights.", "Spins at the conduction edge: the band's two branches lie within 1 meV of each other. Near Γ they have no splitting that is linear in k, or one with a coefficient under 0.05 eV Å. The fit gives about 0.011, which is too small to be resolved here."]}, "run_times": {"this_property": ["r²SCAN single point, 2 runs (48 atoms): 35 s (12 k-points) and 1.8 min (48 k-points) on 4 vCPUs (Intel Xeon).", "r²SCAN single point with band energies (48 atoms, 12 k-points, bands at 18 k-points): 4 s on one H100 GPU.", "r²SCAN single point with band energies (48 atoms, 12 k-points, bands at 3 k-points): 48 s on 4 vCPUs (Intel Xeon 6975P-C).", "r²SCAN+SOC single point with band energies (48 atoms, 12 k-points, with a search for the band edges over many further k-points): 4.7 min on 16 vCPUs (AMD EPYC).", "Together these used 88 vCPU-minutes and 4 s of an H100."]}}